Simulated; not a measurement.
{"formula": "BaTa2O6", "space_group": "P-31m", "property": "point defect", "of": {"defect": "N on O's site"}, "method": {"name": "HSE06 supercell at one k-point, with the atoms held where r²SCAN left them after a search in PBEsol, and corrected for its size", "program": "VASP 6.6.1, with our DFT code for the band gap and the permittivities, and pydefect 0.10.1 for the correction"}, "notes": ["Charges from +3 to −1 were calculated, in a supercell of 72 atoms whose images lie 10.7 Å apart. There, at one mean-value k-point, away from Γ, VASP relaxed 16 defect structures with PBEsol, and then, with r²SCAN, the best at each charge that the defect held. A relaxation stops, often at its first step in the second functional, once it is predicted to gain under 4 meV more in the first or 8 meV in the second, and that gain is counted. One that runs out of steps may have up to 50 meV left. The size correction (after Kumagai and Oba) uses a static permittivity of 9.5 to 18.3 by axis.", "Only the nearest neighbours are listed, so longer bonds may be left out.", "The remaining notes are on the crystal's structure and ground state.", "In a wide-gap oxide of Ti, V, Nb, Ta, Mo or W, the gap in r²SCAN is typically 0 to 15% below the measured edge of absorption, by our tests."], "caution": "Some of these results are doubtful; see the notes after them.", "structure": {"cell": {"a": 5.351, "c": 5.679}, "sites": [["Ba", "1a", 0, 0, 0], ["Ta", "2d", "1/3", "2/3", 0.5], ["O", "6k", 0.3953, 0, 0.303]], "relaxed_in": "r²SCAN", "starting_structure": "a calculated one from the Alexandria database"}, "values": {"host_band_gap_eV": 5.93, "stable_charges": [3, 2, 1, -1], "transition_levels": [{"charges": "+3/+2", "above_valence_band_eV": 0.37, "below_conduction_band_eV": 5.56}, {"charges": "+2/+1", "above_valence_band_eV": 1.67, "below_conduction_band_eV": 4.26}, {"charges": "+1/-1", "above_valence_band_eV": 1.87, "below_conduction_band_eV": 4.06}]}, "ground_state": {"method": "r²SCAN", "program": "our DFT code", "energy_above_hull_meV_per_atom": 17, "magnetic_order": "none"}, "notes_on_the_results": {"notes": ["VASP then ran HSE06 on five of the defect's structures and on the perfect cell, with the atoms held. Those are the states that were stable in r²SCAN or might become so, and the hybrid hasn't tested any other charge. The valence-band top is the perfect cell's highest level, moved by r²SCAN's step from its k-point to the true top, and the gap of 5.9 eV is HSE06's by our DFT code. These values leave out spin–orbit coupling, which narrows the ground state's gap by 0.05 eV.", "As the Fermi level rises through the gap, the defect's charge goes from +3 to +2, then +1, then −1. (+3/+2) lies 0.37 eV above the valence-band top and 5.56 eV below the conduction-band bottom. (+2/+1) lies 1.67 eV above the valence-band top and 4.26 eV below the conduction-band bottom. (+1/−1) lies 1.87 eV above the valence-band top and 4.06 eV below the conduction-band bottom. It takes more than one electron at once (negative U), and there the charge 0 lies 0.14 eV higher.", "Counting from the valence-band top, the study from r²SCAN's energies, in the same gap, has (+3/+2) at 0.45 eV; (+2/+1) at 1.52 eV; (+1/−1) at 1.78 eV.", "At a charge of −1, it has 2 Ta at 1.93 Å and 1 Ba at 2.70 Å, where O had 2 Ta at 1.99 Å and 1 Ba at 2.73 Å. At a charge of +1, it has 1 O at 1.61 Å and 2 Ta at 2.00 Å, where O had 2 Ta at 1.99 Å and 1 Ba at 2.73 Å (of which 1 Ba is now 3.29 Å away), and lies 0.6 Å off the site, and one O atom has moved 0.7 Å off its site. At a charge of +2, with one unpaired electron and 88% of the atoms' spin on one N and one O, it has 1 O at 1.41 Å and 2 Ta at 2.06 Å, where O had 2 Ta at 1.99 Å and 1 Ba at 2.73 Å (of which 1 Ba is now 3.54 Å away), and lies 0.7 Å off the site. At a charge of +3, it has 1 O at 1.25 Å and 2 Ta at 2.12 Å, where O had 2 Ta at 1.99 Å and 1 Ba at 2.73 Å (of which 1 Ba is now 4.49 Å away), and lies 1.7 Å off the site.", "At a charge of +3, HSE06 leaves a force of 1.4 eV/Å, net of any in the perfect cell, on an atom, so that state might gain up to some tenths of an eV by relaxing.", "In the study in r²SCAN, the last hole at a charge of +3 is bound hardly more deeply, if at all, than one that traps itself in the perfect crystal, which gains 0.75 eV with its self-interaction avoided. So it may belong or pass to the host, and that charge may not be stable. In such a compound of Ta, HSE06's gap may be too wide as well as too narrow, and the levels' depths err with it.", "The remaining notes are on the crystal's structure and ground state.", "The crystal lies 17 meV per atom above another structure of this formula, one built by analogy with a form of BaNb₂O₆, in space group Pbam."], "on_the_method": {"known_error": "Only two deep acceptors' levels were checked, which were 0.06 and 0.13 eV deeper than measured."}}, "run_times": {"this_property": ["Our DFT code, r²SCAN single point (9 atoms, 81 k-points): 4 s on 4 vCPUs (AMD EPYC 9R45).", "Our DFT code, HSE06 single point with band energies (9 atoms, 4×4×4 k-mesh, bands at 5 k-points): 67 s on 16 vCPUs (Intel Xeon).", "Our DFT code, r²SCAN single point with band energies (9 atoms, 180 k-points, bands at 4 k-points): 8 s on 4 vCPUs (Intel Xeon 6975P-C).", "Our DFT code, r²SCAN DFPT Γ-point phonons, permittivity and Born charges with their ground state (9 atoms, 81 k-points, further k-points of its own for the field's response): 13 s on 16 vCPUs (AMD EPYC).", "pydefect, finite-size charge corrections, 21 runs: 2 to 4 s each on 4 vCPUs, summing to 62 s.", "Its runs, timed or not, include those on the perfect crystal, and the semilocal search for the defect's structures."]}}